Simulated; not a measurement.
{"capacitor": "A film of wurtzite Ga₀.₆₇Sc₀.₃₃N (0001), 8 cation planes thick, at the polar bulk's lattice, between Zr(0001) electrodes", "model": "It's a periodic stack at 0 K, which starts as one domain with abrupt, coherent interfaces, though the search may move their outermost anions. One slab of the electrode joins the film's top to the next image's bottom, which shorts the capacitor. The cell's area is 28.4 Å², each plane has 3 of the film's cations, and the electrodes are strained onto it. The alloy is one ordered arrangement, with the same composition in every layer, and its rarer cations in zigzag chains of neighbours across the film, so its gap can differ from a random alloy's. Unless a change is named, the film starts stoichiometric, in whole bilayers. Polarisation is counted from the flat, layered form's, so it points to the metal-polar face.", "method": "Plane-wave PAW DFT in VASP 6.6.1 at 520 eV, with 5 irreducible k-points, Gaussian smearing of 0.15 eV and no spin. For each face the learned potential PET-MAD proposed structures, from a basin-hopping search of the registry and the outermost atoms' places, at one orientation of the electrode. The whole stack's atoms and its third cell vector were then relaxed in r²SCAN+rVV10, with PET-MAD proposing the steps. Every other method is a single point on that structure. A barrier is the distance from the Fermi level to the film's band edge, extrapolated to its outermost cations along the straight line of the electrostatic potential at its middle's atoms, whose slope is the field. In a polar (001) fluorite that line is fitted with a tail from each face, which falls to 31% a plane, so its field is the one that the middle would have without the faces' distortions. r²SCAN+rVV10's edges are those of a crystal that repeats the film's middle, on a Γ-centred mesh and without spin–orbit coupling. Each other method's edges are those, moved by its difference from r²SCAN+rVV10 in the bulk. r²SCAN+rVV10, PBEsol, LDA and RPBE, whose gaps are too small, are each self-consistent in the whole stack. The values with HSE06's edges keep r²SCAN+rVV10's potential and Fermi level in the stack. The polarisation is the Berry phase of the crystal that repeats the middle, and the displacement field adds the electrons' response to the film's field, by PBEsol's optical permittivity. A layer's offset is null where it lacks a fifth or more of the bulk's anions. A contact is a pair within 1.2 times the sum of its covalent radii, and isn't a bond where anions lie between two metals.", "known_errors": "These ideal interfaces miss our marks against measured ones, which are rough, oxidised and full of defects. Our 52 barriers with HSE06's edges are a mean of 0.6 eV (28%) off, counting three that we couldn't calculate as wholly wrong, and their changes between electrodes 0.47 eV (94%), with 71% of signs right. In GaN the Fermi level always came out too near the valence band, by up to 1.2 eV. In our own tests, HSE06 in the whole stack differed from its edges alone by a mean of 0.15 eV, and by up to 0.7 (25%). An electrode twice as thick moved two stacks' barriers by up to 0.07 eV (3%), and Quantum ESPRESSO matched VASP's PBEsol barriers to a mean of 0.01 eV (under 1%). The barriers' changes on switching also miss our mark. Eight are a mean of 0.7 eV (130%) from measured ones, which is worse than guessing no change. SrRuO₃'s screening length on BaTiO₃ is 2.1 and 3.4 times two measured ones. An electrode twice as thick moved two stacks' changes by 0.05 eV (14 and 10%). Faces of nearly the same energy can have very different barriers, and the search can miss a lower one. Between HfO₂, Hf₀.₅Zr₀.₅O₂ and ZrO₂ on one electrode, beyond the usual shift between those films, 30% of the barriers differed by over 0.25 eV (14% of their mean), and the worst by 2.5 eV, which can reverse the change on switching. So such a difference may come from the face that was found, and not from the film or electrode.", "numerical_checks": "The relaxation took 7 DFT points, and left a largest force of 0.026 eV/Å. A single point with spin ended with moments of up to 0.13 µB, on Zr, and an energy 0.031 eV a cell lower. A finer k-mesh moves PBEsol's barriers by up to 0.006 eV (0.2% of its gap), and the voltage across the film from 0.334 to 0.342 V (by 2%). Spin moves r²SCAN+rVV10's barriers by up to 0.015 eV (0.4% of its gap), and the voltage across the film from 0.342 to 0.362 V (by 6%).", "doubts": ["Some of these results are doubtful; see the notes after them."], "the_film's_bulk": {"lattice": "stress-free", "atoms_in_its_cell": 12, "that_cell's_r²SCAN+rVV10_edges_A": [5.725, 5.725, 5.174], "angles_deg": [90.0, 90.0, 120.0], "gaps_eV": {"r²SCAN+rVV10": 3.49, "PBEsol": 3.05, "LDA": 3.09, "RPBE": 3.19, "HSE06": 4.32}, "the_polar_phase's_r²SCAN+rVV10_polarisation_across_the_film_uC_per_cm2": 114.9, "its_PBEsol_optical_permittivity": 6.32}, "the_electrodes": {"crystal": "hcp Zr", "face": "Zr(0001)", "r²SCAN+rVV10_bulk_a_b_c_A": [3.236, 3.236, 5.14], "principal_strains_to_fit_the_film_percent": [2.2, 2.1], "atomic_planes": 4, "atoms_in_its_first_plane": {"Zr": 3}}, "polarised_upwards": {"outcome": "It stays polar, with 103% of the bulk's polarisation across its middle.", "between_the_outermost_cation_planes_A": 17.96, "barriers_at_the_bottom_and_top_eV": {"HSE06's edges on r²SCAN+rVV10's line-up": {"for_electrons": [1.23, 1.57], "for_holes": [3.03, 2.69]}, "r²SCAN+rVV10": {"for_electrons": [0.9, 1.24], "for_holes": [2.53, 2.19]}, "PBEsol": {"for_electrons": [0.69, 1.02], "for_holes": [2.3, 1.96]}, "LDA": {"for_electrons": [0.74, 1.07], "for_holes": [2.29, 1.96]}, "RPBE": {"for_electrons": [0.79, 1.11], "for_holes": [2.34, 2.01]}, "PBEsol_on_a_finer_k-mesh": {"for_electrons": [0.69, 1.03], "for_holes": [2.3, 1.96]}, "r²SCAN+rVV10_with_spin": {"for_electrons": [0.89, 1.26], "for_holes": [2.53, 2.17]}}, "r²SCAN+rVV10_in_the_middle": {"upward_polarisation_of_its_structure_at_no_field_uC_per_cm2": 117.9, "upward_displacement_field_uC_per_cm2": 118.9, "strain_across_the_film_percent": 0.3}, "r²SCAN+rVV10_cation_planes_from_the_bottom": {"height_A": [0.0, 2.62, 5.19, 7.77, 10.37, 12.99, 15.67, 17.96], "cations'_offset_above_their_layer's_anions_A": [2.64, 0.59, 0.58, 0.59, 0.6, 0.62, 0.65, -2.96], "that_offset_in_the_bulk_A": [0.58, 0.58, 0.58, 0.58, 0.58, 0.58, 0.58, 0.58], "states_at_the_Fermi_level_per_eV_and_cation": [0.25, 0.019, 0.0019, 0.00031, 0.00086, 0.0086, 0.096, 0.33], "cations'_mean_Bader_charge_e": [0.46, 1.67, 1.7, 1.7, 1.7, 1.7, 1.26, -0.15]}, "r²SCAN+rVV10_structure": {"formula": "N24Sc8Ga16Zr12", "cell_A": [[5.725, 0.0, 0.0], [-2.862, 4.958, 0.0], [2.068, -1.696, 30.33]]}}, "notes_on_the_results": {"doubts": ["In this stack, the bottom face reacted in the search and isn't abrupt, as the electrode took 2 of the film's N in each cell, against 3 of its cations in a plane.", "In this stack, the top face reacted in the search and isn't abrupt, as the electrode took 3 of the film's N in each cell, against 3 of its cations in a plane.", "In this stack, the potential in the film's middle strays 0.08 eV (rms) from a straight line, so its field and barriers are rough."]}, "run_times": ["r²SCAN+rVV10 relaxation of the film's bulk crystal in VASP (12 atoms): 2,626 s on 32 vCPUs (AMD EPYC).", "r²SCAN+rVV10, PBEsol, LDA, RPBE, TASK band edges of the film's bulk crystal in VASP (12 atoms): 239 s on 32 vCPUs (AMD EPYC).", "HSE06 band edges of the film's bulk crystal in VASP (12 atoms): 3,749 s on 32 vCPUs (AMD EPYC).", "r²SCAN+rVV10 Berry phases and PBEsol optical permittivity of the film's bulk crystal in VASP (12 atoms): 886 s on 32 vCPUs (AMD EPYC).", "r²SCAN+rVV10 relaxation of an electrode's bulk crystal in VASP (2 atoms): 716 s on 16 vCPUs (AMD EPYC).", "search for an interface's structure with the learned potential PET-MAD, 2 runs (36 atoms): 153 to 162 s each on 32 vCPUs (AMD EPYC).", "first relaxation of a capacitor with the learned potential PET-MAD (60 atoms): 16 s on 8 vCPUs (AMD EPYC).", "r²SCAN+rVV10 relaxation of a capacitor in VASP, with steps from PET-MAD (60 atoms): 2,142 s on 32 vCPUs (Intel Xeon).", "r²SCAN+rVV10 single point of a capacitor in VASP, with Bader charges by critic2 (60 atoms): 547 s on 32 vCPUs (AMD EPYC).", "PBEsol, LDA, RPBE single points of a capacitor in VASP (60 atoms): 305 s on 32 vCPUs (AMD EPYC).", "PBEsol single point of a capacitor in VASP (60 atoms): 550 s on 32 vCPUs (AMD EPYC).", "r²SCAN+rVV10 single point of a capacitor with spin in VASP (60 atoms): 934 s on 32 vCPUs (AMD EPYC).", "r²SCAN+rVV10 band edges and Berry phase of a crystal that repeats the film's middle in VASP (12 atoms): 80 s on 32 vCPUs (Intel Xeon)."]}